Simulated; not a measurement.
{"formula": "Mg3Pt2Sn2", "space_group": "P6_3/mmc", "property": "optical response and colour of a metal", "method": {"name": "r²SCAN", "program": "dft", "known_error": "In our tests on 21 metals, its reflectance near 633 nm missed the measured one by 4 percentage points in the median, but by 19 to 28 in copper, TiN and AuAl₂, and in an earlier test by 38 in VN."}, "notes": ["The spectrum is that of independent particles, without local fields or spin–orbit coupling. The free electrons' damping isn't calculated, but taken as 0.1 eV. The transitions between bands are smeared by 0.1 eV, and their lifetimes, which would smooth peaks and dips, are left out.", "A reflectance is a flat surface's at normal incidence, and the colour is that of its mirror reflection in daylight. They and ε are means over polarisations. The film is free-standing and has that mean ε, and the sunlight is AM1.5G. The sphere is far smaller than the wavelength, and a value for a range is a mean over photon energy. The dip is the lowest clear local minimum from 390 to 750 nm, and its place is only rough.", "The lowest plasmon is taken as the first energy at which ε₁ rises through zero with an ε₂ under 2, or under 5 if that zero is sharp. The strongest peak of energy loss can lie far higher. Over 8 eV ε₁ often grazes zero, so the plasmon can be many eV wide, and another zero could have counted. Its energy hasn't been tested against measurement."], "structure": {"cell": {"a": 4.474, "c": 16.206}, "sites": [["Mg", "2c", "1/3", "2/3", 0.25], ["Mg", "4e", 0, 0, 0.1627], ["Pt", "2a", 0, 0, 0], ["Pt", "2d", "1/3", "2/3", 0.75], ["Sn", "4f", "1/3", "2/3", 0.5685]], "relaxed_in": "r²SCAN", "starting_structure": "a guess, made by putting other elements into another crystal's structure, and relaxing or resizing it with learned potentials"}, "values": {"unscreened_plasma_energy_of_free_electrons_eV": 5.02, "least_unscreened_plasma_energy_over_polarisations_eV": 3.85, "polarisation_of_plasmon_and_onset": "across c", "lowest_plasmon_eV": 14.45, "interband_onset_eV": null, "reflectance_percent": {"450 nm": 58, "550 nm": 62, "633 nm": 58, "650 nm": 60}, "permittivity_at_633_nm": {"ε1": -5.1, "ε2": 18}, "dip_in_reflectance": {"wavelength_nm": 610, "reflectance_percent": 57}, "interband_ε2": {"0.5 eV": 51, "0.75 eV": 38, "1 eV": 31, "1.25 eV": 25, "1.5 eV": 33, "2 eV": 18, "3 eV": 9.3, "5 eV": 6.5}, "plasmonic_quality_−ε1/ε2_at_633_nm": 0.29, "colour_CIELAB": {"L*": 82, "a*": -5, "b*": 3, "C*": 6}, "sunlight_absorbed_by_an_opaque_piece_percent": 35, "daylight_through_a_10_nm_film_percent": 23, "width_of_hyperbolic_range_eV": 0.0, "absorption_of_a_small_sphere_in_water_um2_per_um3": {"400 to 700 nm": 19, "700 to 1350 nm": 4.9}, "mean_interband_ε2_from_800_to_2500_nm": 34}, "ground_state": {"method": "r²SCAN", "program": "dft", "energy_above_hull_meV_per_atom": 68, "magnetic_order": "none"}, "notes_on_the_results": {"notes": ["The free electrons' plasma energy is 5.02 eV (5.5 across c and 3.9 along c). The plasmon is given for light polarised across c, where the crystal conducts best. With the transitions between bands, the lowest plasmon lies at 14.45 eV, where that polarisation's ε₁ rises through zero and ε₂, with the free electrons' part, is 0.70.", "For light polarised across c, the ε₂ of the transitions between bands is already over 1 at 0.3 eV, the lowest energy that is looked at, so no onset is given. A clear window, in which it stays under 1 just above the plasmon, is looked for only where the plasmon lies under 5 eV.", "At 633 nm, depending on the polarisation, it reflects 56% across c and 63% along c, a contrast of 6 points by the unrounded values.", "The absorption of a small sphere of it in water has no strong, clear peak between 0.5 and 5 eV, but rises to 81 μm² per μm³ by 5 eV. The sphere's plasmon needs ε₁ near −3.5 and a small ε₂.", "From 0.75 eV to 1.12 eV, ε₁ is negative for one polarisation and positive for another, and that is the widest of several such stretches. But to count as hyperbolic it has to be larger in size than ε₂ in both, and no such range is 0.05 eV wide. Within that stretch it comes nearest at 0.92 eV, where ε is −35 + 30i across c and 12 + 46i along c."]}, "run_times": {"this_property": ["r²SCAN single point with independent-particle optics (14 atoms, 300 k-points, 197 bands, k·p interpolation between the k-points): 2.6 min on 4 vCPUs (Intel Xeon)."]}}